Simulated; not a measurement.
{"molecule": "IrCp(CO)(PF3)", "what": "How carbonyl(cyclopentadienyl)(trifluorophosphine)iridium ionises, takes up an electron and breaks into ions, in the gas", "formula": "C6H5F3IrOP", "ligands": {"Cp": "cyclopentadienyl", "CO": "carbonyl", "PF3": "trifluorophosphine"}, "about": "Each species is calculated as one molecule in vacuum, in its lowest form found. Molecules are chosen to fill series, and some have never been made.", "series": ["The ions of MCp(CO)(PF3), in the gas", "The ions of IrCp(CO)L (L neutral), in the gas", "Ions by the loss of Cp from MCp(CO)(PF3), in the gas", "Ions by the loss of Cp from IrCp(CO)L (L neutral), in the gas", "Ions by the loss of CO from MCp(CO)(PF3), in the gas", "Ions by the loss of CO from IrCp(CO)L (L neutral), in the gas", "Ions by the loss of PF3 from MCp(CO)(PF3), in the gas", "Ions by the loss of L from IrCp(CO)L (L neutral), in the gas"], "method": {"program": "PySCF 2.15.1, with density fitting. Our own code converges most of its orbitals, by direct minimisation, moves the atoms, and does some of its sums in a faster order.", "structures": "Relaxed in ωB97X-D3(BJ) and def2-TZVP (def2-SVP on C and H past 12 atoms), with core potentials beyond Kr, and with diffuse s and p functions for an anion. Differences of its forces gave the harmonic vibrations. Hirshfeld's charges and spins rest on spherical, spin-restricted Hartree–Fock atoms in their ground configurations, with fractional fillings.", "search": "A neutral's shapes, conformers and spins were searched with the learned potential OrbMol-v2, and then with DFT. Each ion was relaxed in its likely spins, first in def2-SVP, from the neutral's structure, from forms that the potential proposed and, with up to 8 atoms, from stretched and bent ones. It's the lowest form that any start reached, even if its bonds changed. Other isomers weren't searched for, and may lie lower.", "energies": "Differences of single points on those structures, with all electrons and scalar relativity (X2C), in x2c-TZVPPall with diffuse s, p and d functions (on H, x2c-TZVPall with a diffuse s). Each electronic state is the lowest found in ωB97X-D3(BJ), and the other methods start from it. Open shells are unrestricted, and so is a singlet where that was found to lower it. The main method is ωB97M-V, whose VV10 term is added after convergence, and B2GP-PLYP is a double hybrid. Each species has the spin that is lowest in ωB97M-V, unless all three other functionals put another lower. PBE0, and r²SCAN more so, tend to spread a hole or an extra electron too widely, which makes such ions too stable. An anion counts only if it holds its electron, in ωB97M-V and at its own structure, since the energy of one that doesn't depends on the basis.", "shared_terms": "Every method's value includes the same spin–orbit shift, from two-component X2C with Boettger's screening, in a split-valence basis, with 30% exact and 70% non-collinear Slater exchange, whose spin part is scaled where a transition metal's spin would otherwise change. In tests that scaling itself lowered a state by up to 0.14 eV (2% of an ionisation energy), and which states had it isn't recorded. The shift can also miss much of a degenerate level's lowering, which matters most in small radicals of heavy metals. Adiabatic values and thresholds are for 0 K, with the same unscaled zero-point energies. Vertical ones have none. An affinity is positive where the anion lies below the neutral.", "neutrals_whose_search_was_refined_in_PBE0-D3(BJ)_in_dft": ["IrCp(CO)(PF3)", "Cp", "IrCp(PF3)", "CO", "IrCp(CO)", "PF3"]}, "checks_against_measurements": ["On 24 measured vertical ionisation energies of transition metals' compounds (d⁰ and d¹⁰ halides and oxides, metallocenes and two carbonyls), ωB97M-V is off by a mean of 0.22 eV (2.3%), which passes the limit of 5% that was set beforehand, as do its trends. It had no case like this one, so this counts as unchecked.", "On 23 measured adiabatic ionisation energies of transition metals' compounds (small oxides, carbonyls, Cp compounds and three monofluorides), ωB97M-V is off by a mean of 0.22 eV (2.9%), which passes the limit of 5% that was set beforehand, as do its trends. It had no case like this one, so this counts as unchecked.", "On 36 measured adiabatic electron affinities of transition metals' compounds (mostly oxides and carbonyls, with only two halides), ωB97M-V is off by a mean of 0.20 eV (9.8%), which passes the limit of 12% that was set beforehand, as do its trends. It had no case like this one, so this counts as unchecked.", "On 14 measured vertical detachment energies (two thirds of them of metal halides' closed-shell anions), ωB97M-V is off by a mean of 0.13 eV (2.7%), but that is too few to judge. It gave no value for 1 more. Its mean signed error is -2.0%, and its largest is 0.22 eV. Its differences between related molecules are 17% off, and 5 of the 5 that are clearly not zero have the right sign. The other methods' mean errors are PBE0-D3(BJ) 11.1% on 14, r²SCAN-D4 15.0% on 14, B2GP-PLYP-D3(BJ) 5.4% on 14, CCSD(T) 1.2% on 14.", "On 16 measured thresholds of dissociative ionisation (of halomethanes, three hydrides and three carbonyls), ωB97M-V is off by a mean of 0.25 eV (2.1%), which passes the limit of 3% that was set beforehand, as do its trends. It had no case like this one, so this counts as unchecked.", "Vertical affinities and the other thresholds have no check of their own."], "check_of_the_search": "120 of these molecules, of up to 25 atoms, were drawn at random and calculated again from other starts, with twice the search. Of 63 main-group ones, 59 kept their ionisation energies and adiabatic affinity within 0.05 eV (about 0.5% of an ionisation energy), and in 1 a value changed by over 0.2 eV or only one search found the ion. Of 57 with a transition metal, 54 kept their ionisation energies and adiabatic affinity within 0.05 eV (about 0.5% of an ionisation energy), and in none a value changed by over 0.2 eV or only one search found the ion.", "check_in_a_second_code": "Psi4 1.11 repeated ωB97M-V's single points for 56 small molecules drawn at random, from its own first guess and with no search for the electronic state. Of 99 adiabatic ionisation energies and affinities, 88 agree within 0.02 eV (about 0.2% of an ionisation energy, or 1% of an affinity), and 9 differ by over 0.1 eV. In 8 of those Psi4's total energies are the higher, as they would be if it stopped in a higher state. The median difference is 0.3 meV. ", "doubts": ["Some of these results are doubtful; see the notes after them."], "ionisation": {"vertical_ionisation_energy": {"eV": {"ωB97M-V": 7.79, "PBE0-D3(BJ)": 7.74, "r²SCAN-D4": 7.67, "B2GP-PLYP-D3(BJ)": 7.84}, "agreement": "They agree on its sign, and span 0.17 eV (2% of ωB97M-V's).", "of_which_eV": {"spin–orbit": -0.03}}, "adiabatic_ionisation_energy": {"eV": {"ωB97M-V": 7.36, "PBE0-D3(BJ)": 7.38, "r²SCAN-D4": 7.38, "B2GP-PLYP-D3(BJ)": 7.52}, "agreement": "They agree on its sign, and span 0.16 eV (2% of ωB97M-V's).", "of_which_eV": {"zero-point": 0.01, "spin–orbit": -0.04}}, "the_ion's_relaxation_from_the_neutral's_structure_in_ωB97M-V_eV": -0.44, "the_orbital_that_is_emptied_in_ωB97M-V": {"percent_on": {"C 2p": 50, "Ir 5d": 28, "O 2p": 7, "P 3p": 7, "beyond the free atoms' filled and partly filled shells": 5}, "rms_radius_Å": 2.1, "without_that_electron_it_is_a": "doublet"}}, "attachment": {"adiabatic_electron_affinity": {"eV": {"ωB97M-V": 0.33, "PBE0-D3(BJ)": 0.43, "r²SCAN-D4": 0.61, "B2GP-PLYP-D3(BJ)": 0.48}, "agreement": "They agree on its sign, and span 0.28 eV (85% of ωB97M-V's).", "of_which_eV": {"zero-point": 0.13, "spin–orbit": 0.01}}, "anion's_vertical_detachment_energy": {"eV": {"ωB97M-V": 1.53, "PBE0-D3(BJ)": 1.57, "r²SCAN-D4": 1.58, "B2GP-PLYP-D3(BJ)": 1.57}, "agreement": "They agree on its sign, and span 0.05 eV (3% of ωB97M-V's).", "of_which_eV": {"spin–orbit": 0.01}}, "the_extra_electron's_orbital_in_the_relaxed_anion_in_ωB97M-V": {"percent_on": {"C 2p": 33, "Ir 5d": 30, "P 3s": 10, "O 2p": 5, "P 3p": 4, "beyond the free atoms' filled and partly filled shells": 8}, "rms_radius_Å": 2.2, "without_that_electron_it_is_a": "singlet"}, "notes": ["At the neutral's structure, IrCp(CO)(PF3)⁻ isn't bound in these calculations, so no vertical affinity is given.", "With its dipole of 3.7 D in ωB97M-V, the neutral may hold an electron very weakly at its own structure, farther out than these bases reach."]}, "breaking": {"a_threshold_is": "The least energy that an electron has to bring, for two parts at rest in their lowest forms. An ion can appear later than that, since no barrier or rate of breaking is calculated, and attachment happens only at the molecule's resonances, which aren't calculated either. A negative threshold means that the step gives out energy. To break a bond into neutrals or an ion pair, an electron usually has to excite the molecule first, which can take several eV more than the energy given. Only the breaks that are listed were calculated, and another, such as one within a ligand or the loss of H2 or HX, may need less.", "breaks": [{"parts": [{"species": "Ir(CO)(PF3)", "name": "carbonyl(trifluorophosphine)iridium", "spins": {"Ir(CO)(PF3)": "doublet", "Ir(CO)(PF3)⁺": "singlet", "Ir(CO)(PF3)⁻": "singlet"}, "in_ωB97M-V_eV": {"adiabatic ionisation energy": 8.18, "adiabatic electron affinity": 1.92}}, {"species": "Cp", "name": "cyclopentadienyl radical", "spins": {"Cp": "doublet", "Cp⁺": "triplet", "Cp⁻": "singlet"}, "in_ωB97M-V_eV": {"adiabatic ionisation energy": 8.32, "adiabatic electron affinity": 1.78}}], "thresholds": [{"bond dissociation energy at 0 K": "IrCp(CO)(PF3) → Ir(CO)(PF3) + Cp", "eV": {"ωB97M-V": 4.25, "PBE0-D3(BJ)": 4.33, "r²SCAN-D4": 4.27, "B2GP-PLYP-D3(BJ)": 4.61}, "agreement": "They agree on its sign, and span 0.36 eV (8% of ωB97M-V's).", "of_which_eV": {"zero-point": -0.22, "spin–orbit": -0.23}}, {"dissociative ionisation": "e⁻ + IrCp(CO)(PF3) → Ir(CO)(PF3)⁺ + Cp + 2 e⁻", "eV": {"ωB97M-V": 12.42, "PBE0-D3(BJ)": 12.4, "r²SCAN-D4": 12.31, "B2GP-PLYP-D3(BJ)": 12.72}, "agreement": "They agree on its sign, and span 0.41 eV (3% of ωB97M-V's).", "of_which_eV": {"zero-point": -0.17, "spin–orbit": 0.07}, "dissociation_energy_of_IrCp(CO)(PF3)⁺_into_these_in_ωB97M-V_eV": 5.06}, {"dissociative ionisation": "e⁻ + IrCp(CO)(PF3) → Ir(CO)(PF3) + Cp⁺ + 2 e⁻", "eV": {"ωB97M-V": 12.56, "PBE0-D3(BJ)": 12.57, "r²SCAN-D4": 12.47, "B2GP-PLYP-D3(BJ)": 12.79}, "agreement": "They agree on its sign, and span 0.32 eV (3% of ωB97M-V's).", "of_which_eV": {"zero-point": -0.14, "spin–orbit": -0.23}, "dissociation_energy_of_IrCp(CO)(PF3)⁺_into_these_in_ωB97M-V_eV": 5.21}, {"dissociative attachment": "e⁻ + IrCp(CO)(PF3) → Ir(CO)(PF3)⁻ + Cp", "eV": {"ωB97M-V": 2.33, "PBE0-D3(BJ)": 2.11, "r²SCAN-D4": 1.88, "B2GP-PLYP-D3(BJ)": 2.09}, "agreement": "They agree on its sign, and span 0.45 eV (19% of ωB97M-V's).", "of_which_eV": {"zero-point": -0.24, "spin–orbit": 0.07}, "dissociation_energy_of_IrCp(CO)(PF3)⁻_into_these_in_ωB97M-V_eV": 2.66}, {"dissociative attachment": "e⁻ + IrCp(CO)(PF3) → Ir(CO)(PF3) + Cp⁻", "eV": {"ωB97M-V": 2.46, "PBE0-D3(BJ)": 2.59, "r²SCAN-D4": 2.58, "B2GP-PLYP-D3(BJ)": 2.77}, "agreement": "They agree on its sign, and span 0.31 eV (13% of ωB97M-V's).", "of_which_eV": {"zero-point": -0.22, "spin–orbit": -0.23}, "dissociation_energy_of_IrCp(CO)(PF3)⁻_into_these_in_ωB97M-V_eV": 2.79}, {"ion pair": "e⁻ + IrCp(CO)(PF3) → Ir(CO)(PF3)⁺ + Cp⁻ + e⁻", "eV": {"ωB97M-V": 10.64, "PBE0-D3(BJ)": 10.67, "r²SCAN-D4": 10.63, "B2GP-PLYP-D3(BJ)": 10.89}, "agreement": "They agree on its sign, and span 0.26 eV (2% of ωB97M-V's).", "of_which_eV": {"zero-point": -0.17, "spin–orbit": 0.07}}]}, {"parts": [{"species": "IrCp(PF3)", "name": "(cyclopentadienyl)(trifluorophosphine)iridium", "spins": {"IrCp(PF3)": "triplet", "IrCp(PF3)⁺": "doublet", "IrCp(PF3)⁻": "doublet"}, "in_ωB97M-V_eV": {"adiabatic ionisation energy": 6.88, "adiabatic electron affinity": 1.76}}, {"species": "CO", "name": "carbon monoxide", "spins": {"CO": "singlet", "CO⁺": "doublet"}, "in_ωB97M-V_eV": {"adiabatic ionisation energy": 14.21}, "notes": ["No form of CO⁻ was found that holds its electron and lies less than 1 eV above CO, in ωB97X-D3(BJ) and without zero-point energy."]}], "thresholds": [{"bond dissociation energy at 0 K": "IrCp(CO)(PF3) → IrCp(PF3) + CO", "eV": {"ωB97M-V": 2.91, "PBE0-D3(BJ)": 3.21, "r²SCAN-D4": 3.24, "B2GP-PLYP-D3(BJ)": 3.36}, "agreement": "They agree on its sign, and span 0.45 eV (15% of ωB97M-V's).", "of_which_eV": {"zero-point": -0.12, "spin–orbit": -0.06}}, {"dissociative ionisation": "e⁻ + IrCp(CO)(PF3) → IrCp(PF3)⁺ + CO + 2 e⁻", "eV": {"ωB97M-V": 9.79, "PBE0-D3(BJ)": 10.09, "r²SCAN-D4": 10.22, "B2GP-PLYP-D3(BJ)": 10.21}, "agreement": "They agree on its sign, and span 0.43 eV (4% of ωB97M-V's).", "of_which_eV": {"zero-point": -0.11, "spin–orbit": -0.07}, "dissociation_energy_of_IrCp(CO)(PF3)⁺_into_these_in_ωB97M-V_eV": 2.43}, {"dissociative ionisation": "e⁻ + IrCp(CO)(PF3) → IrCp(PF3) + CO⁺ + 2 e⁻", "eV": {"ωB97M-V": 17.12, "PBE0-D3(BJ)": 17.18, "r²SCAN-D4": 17.07, "B2GP-PLYP-D3(BJ)": 17.38}, "agreement": "They agree on its sign, and span 0.31 eV (2% of ωB97M-V's).", "of_which_eV": {"zero-point": -0.12, "spin–orbit": -0.06}, "dissociation_energy_of_IrCp(CO)(PF3)⁺_into_these_in_ωB97M-V_eV": 9.77}, {"dissociative attachment": "e⁻ + IrCp(CO)(PF3) → IrCp(PF3)⁻ + CO", "eV": {"ωB97M-V": 1.15, "PBE0-D3(BJ)": 1.48, "r²SCAN-D4": 1.48, "B2GP-PLYP-D3(BJ)": 1.4}, "agreement": "They agree on its sign, and span 0.33 eV (29% of ωB97M-V's).", "of_which_eV": {"zero-point": -0.19, "spin–orbit": -0.04}, "dissociation_energy_of_IrCp(CO)(PF3)⁻_into_these_in_ωB97M-V_eV": 1.48}, {"ion pair": "e⁻ + IrCp(CO)(PF3) → IrCp(PF3)⁻ + CO⁺ + e⁻", "eV": {"ωB97M-V": 15.37, "PBE0-D3(BJ)": 15.45, "r²SCAN-D4": 15.31, "B2GP-PLYP-D3(BJ)": 15.42}, "agreement": "They agree on its sign, and span 0.14 eV (1% of ωB97M-V's).", "of_which_eV": {"zero-point": -0.19, "spin–orbit": -0.04}}]}, {"parts": [{"species": "IrCp(CO)", "name": "carbonyl(cyclopentadienyl)iridium", "spins": {"IrCp(CO)": "triplet", "IrCp(CO)⁺": "doublet", "IrCp(CO)⁻": "doublet"}, "in_ωB97M-V_eV": {"adiabatic ionisation energy": 6.87, "adiabatic electron affinity": 1.53}}, {"species": "PF3", "name": "phosphorus trifluoride", "spins": {"PF3": "singlet", "PF3⁺": "doublet", "PF3⁻": "doublet"}, "in_ωB97M-V_eV": {"adiabatic ionisation energy": 11.4, "adiabatic electron affinity": -0.36}}], "thresholds": [{"bond dissociation energy at 0 K": "IrCp(CO)(PF3) → IrCp(CO) + PF3", "eV": {"ωB97M-V": 2.91, "PBE0-D3(BJ)": 3.04, "r²SCAN-D4": 3.0, "B2GP-PLYP-D3(BJ)": 3.29}, "agreement": "They agree on its sign, and span 0.38 eV (13% of ωB97M-V's).", "of_which_eV": {"zero-point": -0.1, "spin–orbit": -0.08}}, {"dissociative ionisation": "e⁻ + IrCp(CO)(PF3) → IrCp(CO)⁺ + PF3 + 2 e⁻", "eV": {"ωB97M-V": 9.79, "PBE0-D3(BJ)": 9.97, "r²SCAN-D4": 10.08, "B2GP-PLYP-D3(BJ)": 10.18}, "agreement": "They agree on its sign, and span 0.39 eV (4% of ωB97M-V's).", "of_which_eV": {"zero-point": -0.09, "spin–orbit": -0.08}, "dissociation_energy_of_IrCp(CO)(PF3)⁺_into_these_in_ωB97M-V_eV": 2.43}, {"dissociative ionisation": "e⁻ + IrCp(CO)(PF3) → IrCp(CO) + PF3⁺ + 2 e⁻", "eV": {"ωB97M-V": 14.31, "PBE0-D3(BJ)": 14.22, "r²SCAN-D4": 14.02, "B2GP-PLYP-D3(BJ)": 14.54}, "agreement": "They agree on its sign, and span 0.52 eV (4% of ωB97M-V's).", "of_which_eV": {"zero-point": -0.07, "spin–orbit": -0.08}, "dissociation_energy_of_IrCp(CO)(PF3)⁺_into_these_in_ωB97M-V_eV": 6.95}, {"dissociative attachment": "e⁻ + IrCp(CO)(PF3) → IrCp(CO)⁻ + PF3", "eV": {"ωB97M-V": 1.38, "PBE0-D3(BJ)": 1.47, "r²SCAN-D4": 1.39, "B2GP-PLYP-D3(BJ)": 1.47}, "agreement": "They agree on its sign, and span 0.09 eV (7% of ωB97M-V's).", "of_which_eV": {"zero-point": -0.16, "spin–orbit": -0.05}, "dissociation_energy_of_IrCp(CO)(PF3)⁻_into_these_in_ωB97M-V_eV": 1.71}, {"dissociative attachment": "e⁻ + IrCp(CO)(PF3) → IrCp(CO) + PF3⁻", "eV": {"ωB97M-V": 3.28, "PBE0-D3(BJ)": 3.24, "r²SCAN-D4": 3.17, "B2GP-PLYP-D3(BJ)": 3.63}, "agreement": "They agree on its sign, and span 0.46 eV (14% of ωB97M-V's).", "of_which_eV": {"zero-point": -0.18, "spin–orbit": -0.08}, "dissociation_energy_of_IrCp(CO)(PF3)⁻_into_these_in_ωB97M-V_eV": 3.6}, {"ion pair": "e⁻ + IrCp(CO)(PF3) → IrCp(CO)⁺ + PF3⁻ + e⁻", "eV": {"ωB97M-V": 10.15, "PBE0-D3(BJ)": 10.18, "r²SCAN-D4": 10.25, "B2GP-PLYP-D3(BJ)": 10.52}, "agreement": "They agree on its sign, and span 0.37 eV (4% of ωB97M-V's).", "of_which_eV": {"zero-point": -0.17, "spin–orbit": -0.08}}]}], "notes": ["In ωB97M-V the lowest dissociative ionisation here is e⁻ + IrCp(CO)(PF3) → IrCp(PF3)⁺ + CO + 2 e⁻, at 9.79 eV. Another is lower in PBE0-D3(BJ), r²SCAN-D4 and B2GP-PLYP-D3(BJ).", "In ωB97M-V the lowest dissociative attachment here is e⁻ + IrCp(CO)(PF3) → IrCp(PF3)⁻ + CO, at 1.15 eV. Another is lower in r²SCAN-D4."]}, "structures": [{"species": "IrCp(CO)(PF3)", "spin": "singlet", "in_ωB97X-D3(BJ)": {"parts": [{"part": "Ir", "count": 1, "Hirshfeld_charge_e": -0.03}, {"part": "Cp", "count": 1, "distances_Å": {"Ir–C": [2.228, 2.259, 2.28, 2.285, 2.29]}, "Hirshfeld_charge_e": 0.07}, {"part": "CO", "count": 1, "distances_Å": {"Ir–C": 1.857}, "Hirshfeld_charge_e": -0.05}, {"part": "PF3", "count": 1, "distances_Å": {"Ir–P": 2.13}, "Hirshfeld_charge_e": 0.01}], "angles_degrees": {"C–Ir–Cp": [136], "C–Ir–P": [89], "Cp–Ir–P": [135]}, "zero_point_energy_eV": 2.863, "atoms_Å": "Ir 0.000 0.000 0.000; C -0.527 1.548 1.588; C -1.737 0.910 1.121; C -1.686 -0.467 1.470; C -0.406 -0.696 2.078; C 0.283 0.563 2.201; H -0.289 2.607 1.492; H -2.567 1.413 0.626; H -2.456 -1.213 1.286; H -0.053 -1.650 2.469; H 1.258 0.719 2.660; C 0.034 0.811 -1.671; O 0.043 1.323 -2.700; F 2.638 -1.818 -0.034; P 1.275 -1.533 -0.751; F 0.779 -3.019 -0.750; F 1.794 -1.471 -2.220"}}, {"species": "IrCp(CO)(PF3)⁺", "spin": "doublet", "⟨S²⟩_in_ωB97M-V": 0.75, "starts_relaxed": {"by the learned potential": 28, "by DFT": 3}, "in_ωB97X-D3(BJ)": {"parts": [{"part": "Ir", "count": 1, "Hirshfeld_charge_e": 0.15, "Hirshfeld_spin": 0.57}, {"part": "Cp", "count": 1, "distances_Å": {"Ir–C": [2.208, 2.223, 2.229, 2.237, 2.258]}, "Hirshfeld_charge_e": 0.45, "Hirshfeld_spin": 0.27}, {"part": "CO", "count": 1, "distances_Å": {"Ir–C": 1.923}, "Hirshfeld_charge_e": 0.14, "Hirshfeld_spin": 0.09}, {"part": "PF3", "count": 1, "distances_Å": {"Ir–P": 2.214}, "Hirshfeld_charge_e": 0.26, "Hirshfeld_spin": 0.07}], "angles_degrees": {"C–Ir–Cp": [131], "C–Ir–P": [94], "Cp–Ir–P": [129]}, "zero_point_energy_eV": 2.878, "atoms_Å": "Ir 0.000 0.000 0.000; C -1.501 1.108 1.210; C -1.448 -0.226 1.718; C -0.109 -0.478 2.152; C 0.648 0.743 1.999; C -0.211 1.718 1.418; H -2.383 1.602 0.801; H -2.265 -0.949 1.711; H 0.253 -1.402 2.604; H 1.692 0.890 2.277; H 0.063 2.742 1.164; C -0.120 0.852 -1.720; O -0.188 1.396 -2.710; F 2.754 -1.498 0.536; P 1.715 -1.275 -0.579; F 1.430 -2.724 -1.007; F 2.610 -0.803 -1.737"}}, {"species": "IrCp(CO)(PF3)⁻", "spin": "doublet", "⟨S²⟩_in_ωB97M-V": 0.76, "starts_relaxed": {"by the learned potential": 24, "by DFT": 3}, "in_ωB97X-D3(BJ)": {"parts": [{"part": "Ir", "count": 1, "Hirshfeld_charge_e": -0.07, "Hirshfeld_spin": 0.41}, {"part": "Cp", "count": 1, "distances_Å": {"Ir–C": [2.289, 2.444, 2.461, 2.741, 2.755]}, "Hirshfeld_charge_e": -0.44, "Hirshfeld_spin": 0.25}, {"part": "CO", "count": 1, "distances_Å": {"Ir–C": 1.848}, "Hirshfeld_charge_e": -0.25, "Hirshfeld_spin": 0.19}, {"part": "PF3", "count": 1, "distances_Å": {"Ir–P": 2.092}, "Hirshfeld_charge_e": -0.24, "Hirshfeld_spin": 0.14}], "angles_degrees": {"C–Ir–Cp": [128], "C–Ir–P": [98], "Cp–Ir–P": [134]}, "zero_point_energy_eV": 2.738, "atoms_Å": "Ir 0.000 0.000 0.000; C -0.846 1.687 1.988; C -2.022 1.026 1.565; C -1.799 -0.381 1.636; C -0.480 -0.587 2.160; C 0.124 0.703 2.337; H -0.675 2.765 1.968; H -2.911 1.506 1.152; H -2.529 -1.161 1.419; H -0.058 -1.541 2.474; H 1.116 0.893 2.747; C -0.045 0.953 -1.583; O 0.036 1.418 -2.652; F 2.705 -1.862 -0.031; P 1.248 -1.551 -0.641; F 0.830 -3.105 -0.676; F 1.755 -1.534 -2.150"}}], "notes_on_the_results": {"doubts": ["ωB97M-V lies 0.30 eV outside the other functionals' range for e⁻ + IrCp(CO)(PF3) → IrCp(PF3)⁺ + CO + 2 e⁻, so the main value is unsure. In smaller compounds of transition metals where it did so, CCSD(T) usually lay towards the others.", "The singlet of IrCp(PF3) lies too close to its triplet to be sure of its spin.", "The singlet of IrCp(CO) lies too close to its triplet to be sure of its spin."]}, "run_times": ["ωB97X-D3(BJ) relaxations of a neutral species, with its vibrations, and its single points in four functionals and with spin–orbit coupling, and its ions at that structure, its Hartree–Fock orbitals and its dipole in small fields, in PySCF, 2 runs (15 to 17 atoms): 1,748 to 2,119 s each on 16 vCPUs (AMD EPYC).", "search over the ions' shapes, conformers and spins, with the learned potential OrbMol-v2, 6 runs (4 to 17 atoms): 19 to 83 s each on 4 vCPUs (AMD EPYC, Intel Xeon).", "ωB97X-D3(BJ) relaxations of a cation, with its vibrations, and its single points in four functionals and with spin–orbit coupling, in PySCF, 2 runs (15 to 17 atoms): 1,083 to 2,113 s each on 16 vCPUs (AMD EPYC, Intel Xeon).", "ωB97X-D3(BJ) relaxations of an anion, with its vibrations, and its single points in four functionals and with spin–orbit coupling, in PySCF, 2 runs (15 to 17 atoms): 1,742 to 2,206 s each on 16 vCPUs (AMD EPYC, Intel Xeon).", "search over shapes, conformers and spins, with the learned potential OrbMol-v2 (7 atoms): 17 s on 4 vCPUs (AMD EPYC).", "ωB97X-D3(BJ) relaxations of a neutral species, with its vibrations, and its single points in four functionals and with spin–orbit coupling, and its ions at that structure, its Hartree–Fock orbitals and its dipole in small fields, in PySCF, 2 runs (7 to 13 atoms): 2,026 to 2,103 s each on 8 vCPUs (AMD EPYC).", "ωB97X-D3(BJ) relaxations of a cation, with its vibrations, and its single points in four functionals and with spin–orbit coupling, in PySCF, 2 runs (7 to 13 atoms): 935 to 1,316 s each on 8 vCPUs (AMD EPYC).", "ωB97X-D3(BJ) relaxations of an anion, with its vibrations, and its single points in four functionals and with spin–orbit coupling, in PySCF, 2 runs (7 to 13 atoms): 1,194 to 1,536 s each on 8 vCPUs (AMD EPYC, Intel Xeon).", "ωB97X-D3(BJ) relaxations of a neutral species, with its vibrations, and its single points in four functionals and with spin–orbit coupling, and its ions at that structure, its Hartree–Fock orbitals and its dipole in small fields, in PySCF, 3 runs (2 to 10 atoms): 21 to 519 s each on 4 vCPUs (AMD EPYC).", "ωB97X-D3(BJ) relaxations of a cation, with its vibrations, and its single points in four functionals and with spin–orbit coupling, in PySCF, 3 runs (2 to 10 atoms): 26 to 537 s each on 4 vCPUs (AMD EPYC).", "ωB97X-D3(BJ) relaxations of an anion, with its vibrations, and its single points in four functionals and with spin–orbit coupling, in PySCF, 2 runs (4 to 10 atoms): 226 to 441 s each on 4 vCPUs (AMD EPYC).", "ωB97X-D3(BJ) relaxations of an anion, in PySCF (2 atoms): 14 s on 4 vCPUs (AMD EPYC)."]}